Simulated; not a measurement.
{"film": "amorphous Sn–Zn oxide (Sn:Zn = 1:1)", "defect": "an oxygen vacancy", "method": "Plane-wave PAW DFT in our DFT code, at the one k-point (¼, ¼, ¼) and at the film's own fixed lattice. r²SCAN found the structures, with the middle of a smooth cutoff at 330 eV in the searches and then at 540 eV. HSE06, DD-PBE0 and HISS are single points at those structures, at 510 eV. DD-PBE0 has 1/ε∞ = 0.263 of exact exchange, by the film's calculated ε∞, and HISS is a double range-separated hybrid. An even number of electrons was relaxed without spin, and then tested for a lower magnetic state in r²SCAN, but in the hybrids only at saddles with a narrow gap. \"HSE06, relaxed\" is no single point, but has each structure converged again in HSE06. At each charge DFT relaxed starting structures about the site, and for a full shell that stayed there a learned potential proposed more. The lowest form at the site was taken, which needn't be the lowest in the cell. Where hops were searched, it then settled, step by step, into any lower minimum that it reaches with its electrons kept, either over less than 0.2 eV or, if that minimum is no hop away, by a way no higher than its lowest hop. Values are for the settled form unless they say otherwise. A vacancy lies at that O site of the perfect film which is left over when all O are matched to those by the least movement, so it can move while trapped electrons stay on some of the same metals. An ionised one often settles at another site, and its main level then includes that move. Annealing, which wasn't done, would let an ionised one find lower sites and the glass close up further about it, and so raise its levels. Where no other start held two electrons, some moved metals or an O by 1 to 3 Å to make room for them, and how fast such a form arises is unknown. A formation energy has the Fermi level at the conduction edge, counts O from ½O₂ and H from ½H₂ at rest, and has Kumagai and Oba's correction for a charge's images. A level (q/q′) is the Fermi level at which those charges tie. Levels are counted from the same method's conduction edge in the perfect cell, with its atoms at rest, so a negative one is in the gap and a positive one in the band. A hop moves an O or H by over 1.5 Å to another site, or changes what an H is bonded to. It keeps any trapped electrons at every minimum and saddle on its way, and in r²SCAN has a barrier back of at least 0.15 eV. Its barrier is r²SCAN's highest saddle over the start, with no zero-point energy or correction for images. Where it has several, those within 0.1 eV of that one were tested too, and some lower ones, as where its prefactor is large. Its rate adds the waiting time over any of them that lengthens the wait by a quarter or more in some method. An untested one may still be the slowest. A rate is along that one way, and counts no time in any minimum but the start. A hop's end may fall further. A single hop may be undone, so these aren't the activation energies of diffusion. Rates are from harmonic transition-state theory with quantum modes and no thermal expansion, times Skodje and Truhlar's tunnelling factor for a parabolic barrier. A prefactor is one saddle's rate divided by exp(−barrier/kT), so it includes the zero-point energy, which the barrier leaves out. Every method's rate has r²SCAN's prefactor, in which any other mode within 15 cm⁻¹ of zero counts as 15. A site that has no such form, as one that traps nothing, has no value. A hop is a site's lowest of its sort in r²SCAN, even where the defect would sooner ionise. A site has no value where none of that sort was converged, and may have none where its search suggests a lower one, so those that have one needn't be typical. Nor has it one in a method in which the hop is shallow, with a filled level at its start or a counted saddle over the conduction edge or within 0.3 eV of it. Two sites of a cell that give the same values, as where they lead to one form, count once. Each quantity is over the sites that have it in all the methods shown, and a method that lacks over a fifth of its sites isn't shown. Sites are grouped by the metals about the vacant site, the hydroxyl's O or the hydride, and for a level about the O that was taken out.", "film's_making": "The film is modelled by 6 cubic and periodic cells of 155 atoms, with no surface and no hydrogen of their own. They're fully oxidised (Sn at +4, Zn at +2), so no cation dopes them, and they have no carriers. A learned potential cooled each from a melt, at 30 K/ps from 1,900 to 700 K, at no pressure. Its cations began mixed at random, and cells so small can't show whether they would separate. r²SCAN relaxed the cells to zero pressure, though a cube keeps a shear stress, mostly of 1 to 2 GPa, and aged them: it put a vacancy (neutral, and +2) or a proton at each O, or a hydride beside each metal atom, relaxed, undid that and relaxed again, and kept forms that were over 0.04 eV lower with no O–O or metal–metal bond. A wider search can still find lower ones. A sputtered or ALD film isn't made so, and its structure may differ.", "known_errors": {"levels": "A random sample of defects was repeated, across some tens of amorphous oxides of In or Sn with various other cations. At the same structures, 34 r²SCAN levels differed in VASP by 0.03 eV, and 70 formation energies by 0.05 (root mean squares; 2 and 4% of the gap). From each method's conduction edge, 136 levels lay on average 0.53 eV higher in r²SCAN than in the RPA with G₀W₀'s edge, and 0.38 higher in HSE06 (20 and 14% of G₀W₀'s gap). DD-PBE0's and HISS's differed from the RPA's by 2 and 4% of it (root mean squares), though their gaps are 19 and 23% wider. None of those was a one-electron level, or that of a hydroxyl's own search. The following tests are of the same methods in amorphous In–Ga–Zn oxides, and not in this film. At 34 sites r²SCAN's search was repeated with twice the effort and another seed. Of their 60 forms, 49 kept their energy within 0.05 eV. Seven came out lower, by up to 0.4 eV (about 30% of r²SCAN's gap), and four higher, by up to 0.75. Forms in five compositions were relaxed again in cells eight times as large, in r²SCAN at the lower cutoff and with no new search. Some bare vacancies then gave their electrons to the band, and fell by 0.4 to 1.5 eV (30% of r²SCAN's gap or more), so the small cell can hold forms that a film wouldn't. They were all three neutral ones whose filled level lay within 0.3 eV of the conduction edge, three of 13 from there to 0.7, and seven of nine at +1 within 0.6, but none of 13 deeper forms. With electrons kept at the defect, 39 levels moved by 0.05 eV (root mean square; 4% of that gap), and 81 formation energies by 0.06, but 20 others, in which more than five atoms move over 0.5 Å, by 0.18 (15%). Where the ionised vacancy barely stays at its site, how far it settles depends on the search. ", "hops": "A random sample of defects was repeated, across some tens of amorphous oxides of In or Sn with various other cations. At the same structures, 55 r²SCAN barriers differed in VASP by 0.04 eV (root mean square; 5% of their mean). Against the RPA at the same structures, 227 barriers differed by 14% of their mean in r²SCAN, 8% in HSE06, 7% in DD-PBE0 and 18% in HISS (root mean squares). On average r²SCAN's were 7% lower, and HISS's 7% higher. The following tests are of the same methods in amorphous In–Ga–Zn oxides, and not in this film. At 34 sites r²SCAN's search was repeated with twice the effort and another seed. Of their 50 lowest barriers, 37 stayed within 0.05 eV. The rest moved by a median of 24%, and three several-fold, mostly as the defect began in another form. At the full cutoff and with opposite finite differences, 12 hops' r²SCAN prefactors moved by 0.08 of a decade (root mean square; 20%), but the harmonic approximation itself wasn't tested. Converged again in cells eight times as large, in r²SCAN at the lower cutoff, 61 barriers moved by 0.10 eV (root mean square; 12% of their mean), and most where the defect rearranges the film widely. Nine more had saddles whose filled level lay over r²SCAN's conduction edge or within 0.3 eV of it, and at least four of those ionised. Even with their electrons kept at the defect, the nine fell by 25% on average (17% in HSE06 at those structures), and two by over 75%. "}, "lab_check": {"levels": "Nothing that this method gives for defects in this film has been checked against measurements. Against six measured amorphous oxides with Sn or Mg, HSE06's gaps were on average 31% too narrow, and HISS's and DD-PBE0's 12 and 15% off (root mean squares). What follows is of the same method in oxides of In, Ga and Zn alone. We found no measured thermodynamic level or formation energy of this defect in an amorphous film, so those and their trends with composition are unchecked. In crystalline ZnO, each method makes the vacancy deep, with no stable +1 charge, as is observed. Its filled level's depth there was 32% (1.0 eV) less than its absorption peak's energy in HSE06, which misses our bar of 0.8 eV, and 9 to 11% less in DD-PBE0 and HISS. With no bar set, 53 neutral vacancies' filled levels in amorphous InGaZnO₄ were compared with the mean optical depths of states in two sorts of transistor, which were put down to vacancies only by comparison with DFT. On average HSE06's were 17 and 31% too shallow, DD-PBE0's 36 and 13% too deep, and HISS's within 15%. HSE06's gap of amorphous InGaZnO₄ is 21% under measured ones, and DD-PBE0's and HISS's are 8 to 9% over.", "hops": "Nothing that this method gives for defects in this film has been checked against measurements. Against six measured amorphous oxides with Sn or Mg, HSE06's gaps were on average 31% too narrow, and HISS's and DD-PBE0's 12 and 15% off (root mean squares). What follows is of the same method in oxides of In, Ga and Zn alone. We found no measured barrier or rate that is known to be this defect's, so these values are unchecked. Models of films' anneals and transistors' drift that were built on like calculations have missed their tests against measurements."}, "density_g/cm³": 6.2, "sites": "24 in 6 cells, each chosen at random, apart from its cell's others", "of_which_are_in_a_lower_form_of_their_cell,_to_which_the_defect_led,_and_needn't_be_typical": 3, "mean_gap_eV": {"r²SCAN": 1.21, "HSE06": 2.32, "DD-PBE0": 3.14, "HISS": 3.26, "HSE06, relaxed": 2.4}, "sites_that_trap_no_further_electrons_in_r²SCAN,_which_alone_searched_them": 0, "other_sites_by_their_stable_charge_at_the_conduction_edge,_before_any_hop": {"r²SCAN": {"+2": 16, "0": 7, "+1": 1}, "HSE06": {"0": 14, "+2": 10}, "DD-PBE0": {"0": 20, "+2": 4}, "HISS": {"0": 21, "+2": 3}, "HSE06, relaxed": {"0": 14, "+2": 9}}, "sites_whose_lowest_way_out_found_in_r²SCAN_is_to_ionise,_by_charge": {"0": 21}, "the level (+2/0) from the conduction edge, in eV": {"sites": 23, "mean": {"r²SCAN": 0.18, "HSE06": -0.01, "DD-PBE0": -0.36, "HISS": -0.34, "HSE06, relaxed": -0.06}, "standard_deviation": {"r²SCAN": 0.37, "HSE06": 0.38, "DD-PBE0": 0.39, "HISS": 0.4, "HSE06, relaxed": 0.38}, "least": {"r²SCAN": -0.56, "HSE06": -0.78, "DD-PBE0": -1.14, "HISS": -1.16, "HSE06, relaxed": -0.82}, "most": {"r²SCAN": 0.96, "HSE06": 0.76, "DD-PBE0": 0.42, "HISS": 0.5, "HSE06, relaxed": 0.7}, "HSE06's_mean_by_the_metals": {"Sn2Zn": "-0.21 at 12 sites", "Sn2Zn2": "0.26 at 3 sites", "SnZn2": "0.11 at 3 sites", "SnZn3": "-0.07 at 3 sites"}, "note": "At 3 of those 23 sites it rests on a form that is shallow in r²SCAN, with a filled level over the conduction edge or within 0.3 eV of it, and half or more of such forms ionised in a larger cell of an In–Ga–Zn oxide."}, "the level (+2/0) from the conduction edge once each charge has made the most downhill of its lowest few hops, if any, in eV": {"sites": 21, "mean": {"r²SCAN": 0.41, "HSE06": 0.24, "DD-PBE0": -0.11, "HISS": -0.08, "HSE06, relaxed": 0.19}, "standard_deviation": {"r²SCAN": 0.3, "HSE06": 0.31, "DD-PBE0": 0.32, "HISS": 0.34, "HSE06, relaxed": 0.31}, "least": {"r²SCAN": 0.02, "HSE06": -0.14, "DD-PBE0": -0.51, "HISS": -0.59, "HSE06, relaxed": -0.2}, "most": {"r²SCAN": 1.21, "HSE06": 1.06, "DD-PBE0": 0.73, "HISS": 0.77, "HSE06, relaxed": 0.99}, "HSE06's_mean_by_the_metals": {"Sn2Zn": "0.15 at 10 sites", "Sn2Zn2": "0.34 at 3 sites", "SnZn2": "0.22 at 3 sites", "SnZn3": "0.17 at 3 sites"}, "note": "At 3 of those 21 sites it rests on a form that is shallow in r²SCAN, with a filled level over the conduction edge or within 0.3 eV of it, and half or more of such forms ionised in a larger cell of an In–Ga–Zn oxide."}, "the level (+2/0) from the conduction edge with both charges at the chosen site, before any settling elsewhere, in eV": {"sites": 21, "mean": {"r²SCAN": 0.03, "HSE06": -0.16, "DD-PBE0": -0.51, "HISS": -0.5, "HSE06, relaxed": -0.21}, "standard_deviation": {"r²SCAN": 0.24, "HSE06": 0.25, "DD-PBE0": 0.26, "HISS": 0.28, "HSE06, relaxed": 0.25}, "least": {"r²SCAN": -0.56, "HSE06": -0.78, "DD-PBE0": -1.14, "HISS": -1.16, "HSE06, relaxed": -0.82}, "most": {"r²SCAN": 0.45, "HSE06": 0.26, "DD-PBE0": -0.07, "HISS": -0.03, "HSE06, relaxed": 0.2}, "HSE06's_mean_by_the_metals": {"Sn2Zn": "-0.25 at 12 sites", "Sn2Zn2": "-0.06 at 3 sites", "SnZn2": "0.08 at 3 sites", "SnZn3": "-0.14 at 3 sites"}, "note": "At 3 of those 21 sites it rests on a form that is shallow in r²SCAN, with a filled level over the conduction edge or within 0.3 eV of it, and half or more of such forms ionised in a larger cell of an In–Ga–Zn oxide."}, "the formation energy at charge +2, in eV": {"sites": 23, "mean": {"r²SCAN": 2.95, "HSE06": 3.14, "DD-PBE0": 3.88, "HISS": 4.24, "HSE06, relaxed": 3.23}, "standard_deviation": {"r²SCAN": 0.69, "HSE06": 0.71, "DD-PBE0": 0.71, "HISS": 0.76, "HSE06, relaxed": 0.71}, "least": {"r²SCAN": 1.77, "HSE06": 1.95, "DD-PBE0": 2.7, "HISS": 2.99, "HSE06, relaxed": 2.06}, "most": {"r²SCAN": 4.49, "HSE06": 4.69, "DD-PBE0": 5.44, "HISS": 5.83, "HSE06, relaxed": 4.8}, "HSE06's_mean_by_the_metals": {"Sn2Zn": "3.36 at 14 sites", "Sn2Zn2": "2.82 at 3 sites", "SnZn2": "2.73 at 4 sites"}}, "the formation energy at charge 0, in eV": {"sites": 24, "mean": {"r²SCAN": 3.31, "HSE06": 3.12, "DD-PBE0": 3.16, "HISS": 3.54, "HSE06, relaxed": 3.11}, "standard_deviation": {"r²SCAN": 0.51, "HSE06": 0.5, "DD-PBE0": 0.51, "HISS": 0.54, "HSE06, relaxed": 0.5}, "least": {"r²SCAN": 2.38, "HSE06": 2.23, "DD-PBE0": 2.26, "HISS": 2.7, "HSE06, relaxed": 2.23}, "most": {"r²SCAN": 4.15, "HSE06": 4.01, "DD-PBE0": 4.07, "HISS": 4.6, "HSE06, relaxed": 4.01}, "HSE06's_mean_by_the_metals": {"Sn2Zn": "3.06 at 13 sites", "Sn2Zn2": "3.60 at 3 sites", "SnZn2": "2.89 at 3 sites", "SnZn3": "2.79 at 3 sites"}, "note": "At 3 of those 24 sites it rests on a form that is shallow in r²SCAN, with a filled level over the conduction edge or within 0.3 eV of it, and half or more of such forms ionised in a larger cell of an In–Ga–Zn oxide."}, "the trapped electrons' Kohn–Sham level, where it's the highest filled one, at charge 0, from the conduction edge, in eV": {"sites": 22, "mean": {"r²SCAN": -0.69, "HSE06": -1.29, "DD-PBE0": -2.04, "HISS": -1.83, "HSE06, relaxed": -1.38}, "standard_deviation": {"r²SCAN": 0.35, "HSE06": 0.46, "DD-PBE0": 0.48, "HISS": 0.57, "HSE06, relaxed": 0.4}, "least": {"r²SCAN": -1.21, "HSE06": -2.02, "DD-PBE0": -2.8, "HISS": -2.72, "HSE06, relaxed": -2.02}, "most": {"r²SCAN": 0.04, "HSE06": -0.27, "DD-PBE0": -0.94, "HISS": -0.52, "HSE06, relaxed": -0.56}, "HSE06's_mean_by_the_metals": {"Sn2Zn": "-1.34 at 11 sites", "Sn2Zn2": "-1.20 at 3 sites", "SnZn2": "-1.25 at 3 sites", "SnZn3": "-1.36 at 3 sites"}, "note": "It leaves out any site whose level is buried in the valence band in one of these methods, and so may be too shallow. At 3 of those 22 sites it rests on a form that is shallow in r²SCAN, with a filled level over the conduction edge or within 0.3 eV of it, and half or more of such forms ionised in a larger cell of an In–Ga–Zn oxide."}, "the barrier of the lowest hop found at charge +2 (the vacancy moves), in eV": {"sites": 21, "mean": {"r²SCAN": 0.52, "HSE06": 0.54, "DD-PBE0": 0.55, "HISS": 0.6, "HSE06, relaxed": 0.54}, "standard_deviation": {"r²SCAN": 0.27, "HSE06": 0.28, "DD-PBE0": 0.28, "HISS": 0.31, "HSE06, relaxed": 0.28}, "least": {"r²SCAN": 0.18, "HSE06": 0.22, "DD-PBE0": 0.21, "HISS": 0.14, "HSE06, relaxed": 0.22}, "most": {"r²SCAN": 1.33, "HSE06": 1.38, "DD-PBE0": 1.38, "HISS": 1.43, "HSE06, relaxed": 1.38}, "HSE06's_mean_by_the_metals": {"Sn2Zn": "0.50 at 12 sites", "SnZn2": "0.53 at 4 sites"}}, "log10 of the rate per second of the lowest hop found at charge +2 (the vacancy moves), at 100 °C": {"sites": 21, "mean": {"r²SCAN": 6.1, "HSE06": 5.8, "DD-PBE0": 5.7, "HISS": 5.0, "HSE06, relaxed": 5.8}, "standard_deviation": {"r²SCAN": 3.8, "HSE06": 3.8, "DD-PBE0": 3.8, "HISS": 4.1, "HSE06, relaxed": 3.8}}, "log10 of the rate per second of the lowest hop found at charge +2 (the vacancy moves), at 250 °C": {"sites": 21, "mean": {"r²SCAN": 8.1, "HSE06": 7.8, "DD-PBE0": 7.8, "HISS": 7.3, "HSE06, relaxed": 7.8}, "standard_deviation": {"r²SCAN": 2.8, "HSE06": 2.8, "DD-PBE0": 2.8, "HISS": 2.9, "HSE06, relaxed": 2.8}}, "log10 of the rate per second of the lowest hop found at charge +2 (the vacancy moves), at 400 °C": {"sites": 21, "mean": {"r²SCAN": 9.2, "HSE06": 9.0, "DD-PBE0": 8.9, "HISS": 8.6, "HSE06, relaxed": 9.0}, "standard_deviation": {"r²SCAN": 2.2, "HSE06": 2.2, "DD-PBE0": 2.2, "HISS": 2.3, "HSE06, relaxed": 2.2}}, "the barrier of the lowest hop found at charge 0 (the vacancy moves), in eV": {"sites": 18, "mean": {"DD-PBE0": 1.63}, "standard_deviation": {"DD-PBE0": 0.57}, "least": {"DD-PBE0": 0.63}, "most": {"DD-PBE0": 2.56}, "note": "In r²SCAN the defect would probably ionise first at 15 of them, and the hop is shallow at 12 of them, where a larger cell would probably lower its barrier."}, "log10 of the rate per second of the lowest hop found at charge 0 (the vacancy moves), at 100 °C": {"sites": 18, "mean": {"DD-PBE0": -8.2}, "standard_deviation": {"DD-PBE0": 7.6}}, "log10 of the rate per second of the lowest hop found at charge 0 (the vacancy moves), at 250 °C": {"sites": 18, "mean": {"DD-PBE0": -2.0}, "standard_deviation": {"DD-PBE0": 5.4}}, "log10 of the rate per second of the lowest hop found at charge 0 (the vacancy moves), at 400 °C": {"sites": 18, "mean": {"DD-PBE0": 1.5}, "standard_deviation": {"DD-PBE0": 4.2}}}